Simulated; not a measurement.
{"formula": "LiMnRuO6", "space_group": "C2", "property": "magnetic ground state among collinear orders", "method": {"name": "r²SCAN", "program": "dft", "known_error": "On insulators without a U in our tests, it told rightly whether a magnet has a net moment or is an antiferromagnet in 124 of 135, missed measured ordered moments by 0.4 μB on average, and gave an order to 9 of 22 that really have none. Its competing phases and elements may have used any of our builds. Put on one zero, their energies agreed within 0.13 meV per atom in nine of ten, but about one magnetic run in fifty ended in another state."}, "notes": ["The moments are spins alone, and a site's is that within a sphere whose radius is about 0.4 of its atom's shortest bond. That holds only a third to three quarters of a 4d or 5d ion's spin.", "A label such as O1 counts that element's sites, in the structure's order."], "caution": "Some of these results are doubtful; see the notes after them.", "structure": {"cell": {"a": 4.903, "b": 8.833, "c": 4.967, "beta": 104.84}, "sites": [["Li", "2a", 0, 0, 0], ["Mn", "2b", 0, 0.4547, 0.5], ["Ru", "2b", 0, 0.7817, 0.5], ["O", "4c", 0.1896, 0.6172, 0.706], ["O", "4c", 0.239, 0.8255, 0.2735], ["O", "4c", 0.2503, 0.4251, 0.2801]], "relaxed_in": "r²SCAN", "starting_structure": "a calculated one from the Open Quantum Materials Database"}, "values": {"magnetic_order": "antiferromagnetic", "kind_of_order_is_decided_in_this_method": true, "net_moment_μB_per_formula_unit": 0.0, "site_moments_μB": {"Mn": [2.28, -2.28], "Ru": [0.47, -0.47], "O1": [0.1, -0.1], "O2": [0.05, -0.05], "O3": [0.17, -0.17, 0.13, -0.13]}, "list_of_orders": [{"order": "the ground state's order (spins opposed in 2/3 of the Mn–Ru pairs at 2.88 Å, all of the Mn–Mn pairs at 4.99 Å and half at 5.04 Å)", "energy_meV_per_magnetic_atom": -42}, {"order": "spins opposed in 1/3 of the Mn–Ru pairs at 2.88 Å, all of the Mn–Mn pairs at 4.99 Å and all at 5.04 Å", "energy_meV_per_magnetic_atom": -42}, {"order": "spins opposed in 1/3 of the Mn–Ru pairs at 2.88 Å, half of the Mn–Mn pairs at 4.99 Å and all at 5.04 Å", "energy_meV_per_magnetic_atom": -41}, {"order": "Mn opposed to Ru (spins opposed in all of the Mn–Ru pairs at 2.88 Å, none of the Mn–Mn pairs at 4.99 Å and none at 5.04 Å)", "energy_meV_per_magnetic_atom": -5.1}, {"order": "parallel spins (0.7 μB on Ru)", "energy_meV_per_magnetic_atom": 0}]}, "ground_state": {"method": "r²SCAN", "program": "dft", "energy_above_hull_meV_per_atom": 170}, "notes_on_the_results": {"notes": ["By their coarse meshes of k-points, the list's energies can be several meV off.", "Started from a learned potential's guess instead, DFT relaxes the crystal into another form, with space group P312 and 10.49 Å³ per atom, which is 9 meV per atom lower, and which the energy above the hull doesn't count. That form is antiferromagnetic, with moments of up to 2.31 μB within atomic spheres.", "Spins are opposed in 2/3 of the Mn–Ru pairs at 2.89 Å. The spins form (1 1 −1) layers 1.2 to 2.4 Å apart, two up and two down.", "This is the lowest state found from 19 collinear starts. The list's distances and energies, per Mn or Ru atom, are from rougher runs with fewer k-points, on the structure relaxed from parallel spins. With the two compared states relaxed and with the full k-points, this state lies 47 meV per Mn or Ru atom below parallel spins. The list leaves out further states, from −40 up. In the list, the state at −5.1 is a metal.", "In its magnetic order, a distortion strains the crystal by up to 0.4% and shifts atoms by up to 0.03 Å, which is averaged out in the structure that is given.", "Without a U, the gap in r²SCAN of a compound with moments on an open d shell can be several times too narrow.", "The ground state leaves out spin–orbit coupling, which is strong on Ru, and can change or remove the moments, and with them the order and any gap."]}}